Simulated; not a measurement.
{"series": "The residual resistivity of NiSi (MnP type) with In on sites of Si", "what_changes": "their number", "about": "These values are gathered from the members' own records, and the series may have further members that aren't given here. A pair of members is compared in the methods that have both. The methods disagree on it if two put it in opposite orders, each by more than any stated margin, and it's otherwise too close to tell if one is within that margin. Signs are counted likewise. A percentage is null where the mean size is within the margin. Agreement between methods doesn't show that they're right.", "quantities": [{"quantity": "the residual resistivity, in µΩ·cm", "methods_and_checks": ["The Kubo–Greenwood formula on plane-wave DFT in VASP, with our own extrapolation from an added scattering rate η to none, in three random supercells of about 200 sites, with their atoms at rest after relaxations by a learned potential and then PBEsol. The cells' scatter leaves a value unsure by several per cent or more, in all the methods alike, so close members' order is unsure. We didn't calculate whether a crystal would hold so much disorder. We compared about 680 of our results with about 3 defects for each 100 sites, in PBEsol, with the dilute limit by another method and program, which they needn't match exactly. In hosts with ample carriers, about 530 defects with no spin gave a median of 0.99 times that limit, with four fifths between 0.78 and 1.22 times, and all between 0.3 and 2.5. Another 70 weak scatterers, whose limit is under 5 µΩ·cm, gave 0.8 to 2.3 times, and 34 that were run with spin 0.2 to 1.9. In semimetals and other hosts with few carriers, 46 gave 0.1 to 3.3 times. That leaves out the cases that we call unresolved and ten whose guests lay in another place, and no larger amount was compared. The functionals share these errors, so their spread is no bound on them. This method narrowly passed its lab check on crystals. r²SCAN (or PBEsol, for three with moments) was off by a factor of 1.32 on average, where our limit for passing is 1.35, against the measured residual resistivities of 21 crystals with 2 to 26% of vacancies or solutes. It gave 0.6 to 1.3 times the measured value, but 3.5 times for one nitride whose perfect crystal is unstable. It put in the right order all ten pairs that differ only in amount, and whose measured values differ by over 20%. None had interstitials or exchanged atoms, and none was of NiAl, TiN, Ru, Mo, Rh or Ir."], "members": [{"member": "3.1 for each 100 of all its sites, which is 6% of its Si sites", "note": "In r²SCAN, PBEsol and LDA a higher range of η moves the value by over 20%.", "r²SCAN": 11.7, "PBEsol": 11.5, "LDA": 11.3}, {"member": "12.0 for each 100 of all its sites, which is 24% of its Si sites", "note": "A cell changed its shape by 5%, which a film's surroundings might not allow.", "r²SCAN": 54.7, "PBEsol": 53.7, "LDA": 53.1}], "agreement": {"margin": 2.0, "all methods": {"on_each_member's_sign": {"agree": 2, "disagree": 0}, "on_each_pair's_order": {"agree": 1, "disagree": 0}}, "PBEsol against r²SCAN": {"on_each_member's_sign": {"agree": 2, "disagree": 0}, "on_each_pair's_order": {"agree": 1, "disagree": 0}, "mean_difference": -0.6, "mean_absolute_difference_as_percent_of_the_mean_size": 1.8, "mean_absolute_difference_in_changes_between_members_as_percent_of_their_mean_size": 1.9}, "LDA against r²SCAN": {"on_each_member's_sign": {"agree": 2, "disagree": 0}, "on_each_pair's_order": {"agree": 1, "disagree": 0}, "mean_difference": -1.0, "mean_absolute_difference_as_percent_of_the_mean_size": 3.0, "mean_absolute_difference_in_changes_between_members_as_percent_of_their_mean_size": 2.8}}}]}